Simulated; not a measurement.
{"formula": "KTl2MoCl6", "space_group": "R-3m", "property": "orbital make-up of the electronic states", "method": {"name": "r²SCAN+U+rVV10 (U = 2.7 eV on Mo), with Löwdin's projections of the states", "program": "our DFT code", "known_error": "In our tests on eleven compounds of Cr to Ni, VASP's U, which acts on other orbitals than our DFT code's, gave the d states 1 to 9 points more of the valence edge, in one made the lowest empty state another band's, and moved the d states' centre up by up to 0.4 eV and the anion's p down by up to 0.6 in the five where those were compared, while another choice of orbitals often changes a share by 10 to 60% of itself."}, "notes": ["Our DFT code projects the states on free atoms' orbitals, made orthogonal by Löwdin's method, and our own script averages over energy, so counts and shares are approximate.", "A shell's centre is the mean energy of the middle 80% of its filled states, over all its element's atoms, and its marks are the means around their 10% and 90% points. Its count includes its share of the bonds, so a formally empty shell has one too.", "Energies are from the valence-band top, and states are counted down to −17 eV. A shell may have gaps between its marks, so its centre is a mean and needn't be a level. Weight in a distant band can pull a mark far out, and the centre too.", "The U lowers the filled states of the shell that it acts on and raises the empty ones, so these figures depend on its size.", "The shares of the highest filled and the lowest empty state are means over any states that are degenerate with them. Those within 0.3 eV can differ, since a flatter band nearby can outweigh that state.", "The rest of the states lies in shells that aren't named, such as most elements' outer s, or in no orbital, as between the atoms. Most metals' empty p shells aren't projected on, so their neighbours' counts and shares take in part of that weight.", "These states are calculated without spin–orbit coupling, which would split Tl 6p.", "The remaining notes are on the crystal's structure and ground state.", "r²SCAN+U+rVV10 can choose the wrong magnetic order, or give one to a crystal that really has none."], "caution": "The crystal's structure or ground state is in some doubt; see the notes after the results.", "values": {"filled_shells": {"K 3p": {"electrons_per_atom": 6.0, "centre_eV": -12.28, "lower_mark_eV": -12.3, "upper_mark_eV": -12.2}, "Tl 6s": {"electrons_per_atom": 1.9, "centre_eV": -3.35, "lower_mark_eV": -4.8, "upper_mark_eV": -1.0}, "Tl 6p": {"electrons_per_atom": 0.7, "centre_eV": null, "lower_mark_eV": null, "upper_mark_eV": -0.9}, "Mo 4d": {"electrons_per_atom": 4.5, "centre_eV": -2.52, "lower_mark_eV": null, "upper_mark_eV": -0.2}, "Cl 3p": {"electrons_per_atom": 5.5, "centre_eV": -2.18, "lower_mark_eV": -3.9, "upper_mark_eV": -1.0}}, "shares_within_0.3_eV_of_the_valence_band_top_percent": {"Cl 3p": 48, "Mo 4d": 44, "Tl 6s": 3, "Tl 6p": 3, "the rest": 2}, "shares_within_0.3_eV_of_the_conduction_band_bottom_percent": {"Mo 4d": 59, "Cl 3p": 20, "Tl 6p": 9, "the rest": 12}, "shares_of_the_highest_filled_state_percent": {"Cl 3p": 52, "Mo 4d": 40, "Tl 6s": 6, "Tl 6p": 1, "the rest": 1}, "shares_of_the_lowest_empty_state_percent": {"Mo 4d": 55, "Cl 3p": 17, "Tl 6p": 11, "the rest": 16}}, "structure": {"cell": {"a": 7.077, "c": 44.393}, "sites": [["K", "6c", 0, 0, 0.0846], ["Tl", "6c", 0, 0, 0.1875], ["Tl", "6c", 0, 0, 0.354], ["Mo", "3a", 0, 0, 0], ["Mo", "3b", 0, 0, 0.5], ["Cl", "18h", 0.1641, 0.8359, 0.5319], ["Cl", "18h", 0.1648, 0.8352, 0.9679]], "relaxed_in": "r²SCAN+U+rVV10 (U = 2.7 eV on Mo)", "starting_structure": "a calculated one from the Alexandria database"}, "ground_state": {"method": "r²SCAN+U+rVV10", "program": "our DFT code", "energy_above_hull_meV_per_atom": 24, "magnetic_order": "antiferromagnetic"}, "notes_on_the_results": {"notes": ["Part of Tl 6p lies far down, among the s bands, which pull its lower mark down to −14.6 eV, and can pull its centre too, which comes out at −4.62 eV, so neither is given as a value.", "Part of Mo 4d lies far down, among the s bands, which pull its lower mark down to −6.5 eV, so that isn't given as a value.", "The highest energy at which K 3p holds most of the states is −12.22 eV, and the next band begins 2.25 eV above that.", "The remaining notes are on the crystal's structure and ground state.", "The gap in r²SCAN+U+rVV10 may be too narrow, but a U on Mo or W can also open a gap in a crystal that is really a metal."]}, "run_times": {"this_property": ["Our DFT code, r²SCAN+U+rVV10 single point with density of states (40 atoms, 36 k-points, 160-point k-mesh for the density of states, spin-polarised): 6.0 min on 16 vCPUs (Intel Xeon)."]}}